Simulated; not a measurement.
{"formula": "AgAu2Sn2", "space_group": "Immm", "property": "plasma frequency and Fermi velocity", "method": {"name": "r²SCAN", "program": "The DFT code and BoltzTraP2 26.3.1", "known_error": "In our tests on 28 metals, its plasma frequencies missed the measured ones by 13% in the median and were mostly too high, most of all in the magnets Fe and FeSn, at 1.7 and 2.6 times the measured."}, "notes": ["BoltzTraP2 interpolated the bands from 941 irreducible k-points. The sums over the Fermi surface are at 300 K, without spin–orbit coupling. The plasma frequency is Drude's, unscreened. All electrons are taken to have one mean free path λ, which isn't calculated. Correlations that make electrons heavier are left out."], "values": {"plasma_frequency_eV": 7.49, "rms_fermi_velocity_1e5_m_per_s": 11.2, "resistivity_times_mean_free_path_1e-16_ohm_m2": 10.3, "lowest_plasma_frequency_eV": 5.89, "highest_plasma_frequency_eV": 8.29, "resistivity_times_mean_free_path_along_best_axis_1e-16_ohm_m2": 8.75, "resistivity_times_mean_free_path_along_worst_axis_1e-16_ohm_m2": 15.3}, "structure": {"cell": {"a": 4.097, "b": 3.989, "c": 13.811}, "sites": [["Ag", "2a", 0, 0, 0], ["Au", "4j", 0.5, 0, 0.3574], ["Sn", "4j", 0.5, 0, 0.1568]], "relaxed_in": "r²SCAN", "starting_structure": "a calculated one from the Alexandria database"}, "ground_state": {"method": "r²SCAN", "program": "dft", "energy_above_hull_meV_per_atom": 78, "magnetic_order": "none"}, "notes_on_the_results": {"notes": ["The plasma frequency is 8.29 eV along a, 8.05 along b and 5.89 along c, with a root mean square of 7.49. On their own k-mesh, these sums have 0.38 states per eV and atom at the Fermi level.", "The resistivity times λ is 8.75 × 10⁻¹⁶ Ω m² along a, 9.03 along b and 15.3 along c, with a harmonic mean of 10.3."]}, "run_times": {"this_property": ["r²SCAN single point with band energies, 4 runs (5 atoms, 392 k-points): from 16 s (bands at 130 k-points) to 23 s (bands at 320 k-points) on 4 vCPUs (AMD EPYC), summing to 78 s.", "r²SCAN single point with band energies (5 atoms, 392 k-points, bands at 941 k-points): 10 s on 16 vCPUs (AMD EPYC).", "BoltzTraP2, band interpolation and Boltzmann transport, 3 runs (5 atoms, 6 bands): from 12 s (130 irreducible k-points) to 20 s (941 irreducible k-points) on 4 vCPUs (Intel Xeon), summing to 44 s.", "Together these used 11 vCPU-minutes."]}}